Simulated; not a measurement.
{"formula": "BaMg2Pt2", "space_group": "I4/mmm", "property": "surface energy and work function", "of": {"face": "(0 0 1)", "terminations": ["Ba, with Pt at 1.37 Å beneath it as cut", "Pt, with 2 Mg at 1.61 Å beneath it as cut"]}, "method": {"name": "r²SCAN on a slab", "program": "dft", "known_error": "In our r²SCAN tests, work functions were 0.2 eV too low on average and up to 0.7 (37 faces of 16 crystals), and five elements' mean surface energies within 21% of measurement; compounds' are untested."}, "notes": ["The surface stress is rough: in our test on one face of a metal, it went from 0.8 to 1.9 N/m with the mesh and the thickness.", "The cut breaks 21.0 Ba–Mg (3.70 Å), 21.0 Ba–Pt (3.38 Å) and 5.2 Pt–Pt (2.74 Å) bonds per nm², for the two new faces together.", "The slab's two sides differ, so its energy and stress are their means, and any pair of numbers is in the order of the terminations.", "The slab is bare and stoichiometric. A learned potential (PET-OMat) chose its cut and starting positions, from which r²SCAN relaxed it, with its middle held. A reconstruction may have been missed, and no other thickness was tried.", "The values leave out spin–orbit coupling."], "values": {"mean_surface_energy_J_per_m2": 1.05, "work_function_eV": [2.32, 4.36], "mean_tensile_surface_stress_averaged_over_directions_N_per_m": 0.3, "outer_atoms_move_out_from_slab_middle_A": [{"Ba": -0.09}, {"Pt": -0.27}]}, "structure": {"cell": {"a": 4.367, "c": 11.923}, "sites": [["Ba", "2a", 0, 0, 0], ["Mg", "4d", 0, 0.5, 0.25], ["Pt", "4e", 0, 0, 0.385]], "relaxed_in": "r²SCAN", "starting_structure": "a calculated one from the Open Quantum Materials Database", "slab": {"atoms": 15, "thickness_A": 17.9, "surface_cell": {"a": 4.37, "b": 4.37, "gamma": 90.0}}}, "ground_state": {"method": "r²SCAN", "program": "dft", "energy_above_hull_meV_per_atom": 0, "magnetic_order": "none"}, "notes_on_the_results": {"notes": ["Another cut of this face gives 1.03 J/m²."]}, "run_times": {"this_property": ["The learned potential PET-OMat, first guess at the structure, which DFT may not use (5 atoms): 9 s on 4 vCPUs (AMD EPYC).", "The learned potential PET-OMat, screening and relaxations of candidate slabs, 3 runs (at most 112 atoms): from 29 s (1 face) to 2.5 min (12 faces) on 16 vCPUs, summing to 3.5 min.", "r²SCAN relaxation in a fixed cell, 5 runs (cell with vacuum): from 11 s (15 atoms, 81 k-points, 4 steps) to 59 s (40 atoms, 30 k-points, 5 steps) on 16 vCPUs, summing to 2.8 min.", "r²SCAN single point, 7 runs: from 15 s (15 atoms, 169 k-points, cell with vacuum) to 64 s (25 atoms, 78 k-points, cell with vacuum) on 16 vCPUs, summing to 5.5 min.", "r²SCAN single point, 3 runs (5 atoms): from 35 s (1,794 k-points) to 82 s (2,704 k-points) on 4 vCPUs, summing to 2.9 min.", "Together these used 3.3 vCPU-hours.", "These runs were for 5 cuts of its faces together."]}}